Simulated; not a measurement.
{"formula": "Ni2Fe3P6TeO24", "space_group": "R3", "property": "relaxed structure and formation energy", "method": {"name": "r²SCAN+U (U = 2.4 eV on Ni and 2.5 eV on Fe)", "program": "dft", "known_error": "On oxides and halides with a U in our tests, it missed measured formation enthalpies by 0.03 eV per atom and volumes by 1% on average. Its competing phases and elements may have used any of our builds. Put on one zero, their energies agreed within 0.13 meV per atom in nine of ten, but about one magnetic run in fifty ended in another state."}, "notes": ["A learned potential took the relaxation's first steps, and DFT finished it. No distortion of lower symmetry was looked for, except any that an order of spins or orbitals brings, so the crystal may be unstable against one.", "The values with spin–orbit coupling rest on a further run, with no atom moved and the spins started along c. All the others leave it out.", "The hull is built from a list of measured and predicted phases of these elements, in the same method. Most of those were relaxed by a learned potential and then loosely by DFT, which in a few left the potential's cell as it was.", "The energies of the metals with a U, and of O₂, F₂ and Cl₂, each have a shift that is fitted to measured formation enthalpies.", "A label such as Ni1 counts that element's sites, in the structure's order.", "In our tests on oxides, the gap in r²SCAN with a U missed measured ones by 0.5 eV on average, and was about as often too wide as too narrow.", "r²SCAN+U can choose the wrong magnetic order, or give one to a crystal that really has none."], "caution": "Some of these results are doubtful; see the notes after them.", "structure": {"cell": {"a": 8.622, "c": 20.339}, "sites": [["Ni", "3a", 0, 0, -0.0013], ["Ni", "3a", 0, 0, 0.495], ["Fe", "3a", 0, 0, 0.1392], ["Fe", "3a", 0, 0, 0.3494], ["Fe", "3a", 0, 0, 0.6409], ["P", "9b", 0.0054, 0.7066, 0.2435], ["P", "9b", 0.0287, 0.359, 0.4117], ["Te", "3a", 0, 0, 0.8489], ["O", "9b", -0.0022, 0.2223, 0.8136], ["O", "9b", 0.002, 0.8015, 0.3051], ["O", "9b", -0.0012, 0.1692, 0.4195], ["O", "9b", 0.017, 0.8386, 0.9185], ["O", "9b", 0.1336, 0.6686, 0.8481], ["O", "9b", 0.1532, 0.4664, 0.3569], ["O", "9b", 0.1631, 0.6724, 0.2374], ["O", "9b", 0.1706, 0.4844, 0.7349]], "relaxed_in": "r²SCAN+U (U = 2.4 eV on Ni and 2.5 eV on Fe)", "before_relaxation": {"source": "a calculated one from the Materials Project", "space_group": "R3", "cell": {"a": 8.675, "c": 20.708}, "sites": [["Ni", "3a", 0, 0, 0], ["Ni", "3a", 0, 0, 0.4938], ["Fe", "3a", 0, 0, 0.1395], ["Fe", "3a", 0, 0, 0.3498], ["Fe", "3a", 0, 0, 0.6381], ["P", "9b", 0.0068, 0.7103, 0.2439], ["P", "9b", 0.0313, 0.363, 0.4089], ["Te", "3a", 0, 0, 0.8506], ["O", "9b", 0.0008, 0.2121, 0.8081], ["O", "9b", 0.0082, 0.8067, 0.3051], ["O", "9b", 0.0109, 0.1769, 0.4184], ["O", "9b", 0.0172, 0.8345, 0.921], ["O", "9b", 0.1405, 0.6762, 0.8496], ["O", "9b", 0.1437, 0.4692, 0.3522], ["O", "9b", 0.1671, 0.6806, 0.2355], ["O", "9b", 0.1675, 0.4871, 0.7357]]}}, "values": {"formation_energy_eV_per_atom": -2.034, "energy_above_hull_meV_per_atom": 48, "band_gap_eV": 0.6, "gap_is_direct": false, "least_direct_gap_eV": 1.34, "density_g_per_cm3": 3.74, "volume_Å3_per_atom": 12.13, "magnetic_order": "ferrimagnetic", "kind_of_order_is_decided_in_this_method": false, "net_moment_μB_per_formula_unit": 0.0, "formation_energy_with_spin_orbit_eV_per_atom": -2.032, "band_gap_with_spin_orbit_eV": 0.6, "dimensions_of_bonding": 3, "is_polar": true, "nearest_neighbours_Å": {"P–O": 1.5, "Fe–O": 1.93, "Te–O": 2.04, "Ni–O": 2.06}, "neighbours": {"Ni1 and Ni2": "6 O at 2.06 to 2.20 Å", "Fe1, Fe2 and Fe3": "6 O at 1.93 to 2.08 Å [FeO₆ octahedron, angles 77 to 102°]", "P1 and P2": "4 O at 1.50 to 1.62 Å", "Te": "6 O (3 at 2.04 and 3 at 2.06 Å) [TeO₆ octahedron, angles 77 to 108°]", "O1": "1 P at 1.57 Å and 1 Te at 2.06 Å (P–O–Te 138°)", "O2, O5 and O6": "1 P at 1.50 to 1.51 Å and 1 Fe at 1.93 to 1.94 Å (P–O–Fe 149 to 161°)", "O3, O7 and O8": "1 P at 1.53 to 1.54 Å, 1 Fe at 2.04 to 2.08 Å and 1 Ni at 2.06 to 2.15 Å", "O4": "1 P at 1.62 Å, 1 Te at 2.04 Å and 1 Ni at 2.20 Å"}, "shortest_distances_of_other_pairs_Å": {"Ni–Fe": 2.86}, "lowest_mixture_of_other_formulas": [{"formula": "FePO4", "space_group": "P-1", "share_of_atoms": 0.5, "formation_energy_eV_per_atom": -2.197, "structure_is_from": "the Materials Project"}, {"formula": "NiP2O6", "space_group": "C2/c", "share_of_atoms": 0.25, "formation_energy_eV_per_atom": -2.218, "structure_is_from": "our own calculations"}, {"formula": "P2Te2O9", "space_group": "Cc", "share_of_atoms": 0.09, "formation_energy_eV_per_atom": -1.856, "structure_is_from": "the Materials Project"}, {"formula": "NiTeO4", "space_group": "P2_1/c", "share_of_atoms": 0.083, "formation_energy_eV_per_atom": -1.219, "structure_is_from": "the Materials Project"}, {"formula": "Ni2P2O7", "space_group": "P2_1/c", "share_of_atoms": 0.076, "formation_energy_eV_per_atom": -2.1, "structure_is_from": "the Materials Project"}], "energy_above_that_mixture_meV_per_atom": 48}, "notes_on_the_results": {"notes": ["Through its 6 O, Ni1 shares faces with 1 Fe and 1 Te, and corners with 6 P. Through its 6 O, Ni2 shares faces with 2 Fe, and corners with 6 P. Through its 6 O, each Fe shares a face with 1 Ni, and corners with 6 P. Through its 4 O, each P shares corners with 2 Ni, 3 Fe and 1 Te. Through its 6 O, Te shares a face with 1 Ni, and corners with 6 P.", "The formation energy is relative to Ni's fitted energy, Fe's fitted energy, black P (measured enthalpies usually start from red P or else from white P, which lies higher), trigonal Te and O₂'s fitted energy.", "The FePO₄ in the mixture lies 17 meV per atom below a measured form, which is in space group P3_121 (COD 1518115).", "No other structure of this formula was found to lie lower.", "The magnetic order is undecided, since the lowest states are too close to rank with confidence.", "Occupations of the d shells' natural orbitals, out of 1 for each spin, with U = 2.5 eV on Fe and 2.4 eV on Ni: Ni1, majority 1.00 × 5 and minority 1.00 × 2, 0.99, 0.11 × 2; Ni2, majority 1.00 × 5 and minority 1.00 × 2, 0.99, 0.10 × 2; Fe1, majority 1.00, 0.99 × 4 and minority 0.22 × 2, 0.10 × 2, 0.07; Fe2, majority 1.00, 0.99 × 4 and minority 0.22 × 2, 0.10 × 2, 0.07. Other sites are left out.", "The band gap runs from the top of the valence bands at the zone-boundary point k = (0.5, 0, 0.5) in the spin of the positive moments to the bottom of the conduction bands at Γ in the other. The least direct gap within one spin lies at Γ. Here k is in the reciprocal axes of the conventional cell."]}, "run_times": {"relaxation_and_ground_state": ["The learned potential PET-OMat, first guess at the structure, which DFT may not use (36 atoms): 13 s on 4 vCPUs (AMD EPYC).", "r²SCAN+U single point, 50 runs (spin-polarised): from 13 s (36 atoms, 3×3×3 k-mesh, light settings) to 68 s (72 atoms, 49 k-points) on 16 vCPUs, summing to 21 min.", "r²SCAN+U search for the lowest filling of the orbitals (36 atoms, 9 k-points, spin-polarised, light settings): 3.3 min on 4 vCPUs (AMD EPYC).", "r²SCAN+U relaxation (36 atoms, 50 k-points, spin-polarised, 7 steps): 48 s on 16 vCPUs (AMD EPYC).", "r²SCAN+U single point (36 atoms, 3×3×3 k-mesh, light settings): 57 s on 4 vCPUs (AMD EPYC).", "r²SCAN+U single point with band energies, 3 runs (36 atoms, spin-polarised): from 30 s (3×3×3 k-mesh, bands at 15 k-points) to 1.7 min (98 k-points, bands at 72 k-points) on 16 vCPUs (AMD EPYC), summing to 3.4 min.", "r²SCAN+U+SOC single point with band energies (36 atoms, 3×3×3 k-mesh, bands at 15 k-points): 88 s on 16 vCPUs (AMD EPYC).", "Together these used 7.5 vCPU-hours."]}}